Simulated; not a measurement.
{"formula": "Nd3Mn4Sn4", "space_group": "Immm", "property": "electric field gradients and quadrupole couplings", "method": {"name": "r²SCAN", "program": "our DFT code", "known_error": "In our tests on 74 crystals, none a known magnet or with a U, 83 quadrupole couplings lay typically 10% from the measured ones, but small ones can be far off, and in four salts with nearly degenerate d orbitals Fe's Mössbauer splittings were mostly 1.6 to 3 times too large."}, "notes": ["The gradients are for atoms at rest. Vzz is the tensor's principal value of largest size. A coupling is the size of eQVzz/h, for the isotope's tabulated quadrupole moment Q (Stone, IAEA, INDC(NDS)-0833, 2021). A site's number counts its element's sites in the structure's order.", "Spin–orbit coupling is left out, which can move the gradients at and beside Sn. In our tests it moved some heavy elements' by next to nothing, and Bi's in Bi₂Se₃ by over half.", "The gradients are those of the magnetic state, whose order, uneven filling of the orbitals or slight distortion can give a site a gradient or an asymmetry that the structure's symmetry forbids. Where it makes a site's atoms differ, the largest is given. An NQR line leaves out the hyperfine field of that order, which would split it.", "In our tests on five metals of lanthanides with 4f in the core, each relaxed in both codes, our DFT code's and VASP's gradients at atoms other than the lanthanide and Pt differed by up to a quarter, and small ones and their asymmetries by more.", "Any hyperfine field from the 4f moments of Nd is left out.", "The remaining notes are on the crystal's structure and ground state.", "Nd is calculated as trivalent, with its 4f electrons held in the core, so their moment and levels are left out. Its PAW file is pslibrary's, regenerated with an added f projector that was set by agreement with VASP.", "The ground state's values with spin–orbit coupling are our DFT code's without it, plus the changes that VASP finds in r²SCAN, since our DFT code can't add it with our PAW files that hold 4f electrons in the core.", "r²SCAN can give a metal moments that are too large, or that the real one lacks, and can choose the wrong order.", "r²SCAN's large moments on Mn made several metals' volumes over 5% too large in our tests."], "caution": "Some of these results are doubtful; see the notes after them.", "values": {"sites": {"Nd1": {"Vzz_1e21_V_per_m2": null}, "Nd2": {"Vzz_1e21_V_per_m2": null}, "Mn": {"Vzz_1e21_V_per_m2": -2.91, "asymmetry": 0.36, "Vzz_axis": "at 47° to its shortest bond (to Sn)", "isotope": "55Mn", "quadrupole_coupling_size_MHz": 23.2, "highest_NQR_line_MHz": 6.79}, "Sn1": {"Vzz_1e21_V_per_m2": 14.4, "asymmetry": 0.0}, "Sn2": {"Vzz_1e21_V_per_m2": 6.21, "asymmetry": 0.52}}}, "structure": {"cell": {"a": 4.613, "b": 7.515, "c": 15.085}, "sites": [["Nd", "2a", 0, 0, 0], ["Nd", "4j", 0.5, 0, 0.3744], ["Mn", "8l", 0, 0.3132, 0.3261], ["Sn", "4h", 0, 0.1964, 0.5], ["Sn", "4i", 0, 0, 0.2178]], "relaxed_in": "r²SCAN", "starting_structure": "a calculated one from the Materials Project"}, "ground_state": {"method": "r²SCAN", "program": "our DFT code", "energy_above_hull_meV_per_atom": 0, "magnetic_order_without_4f_moments": "antiferromagnetic"}, "notes_on_the_results": {"notes": ["In 10²¹ V/m², Vzz comes out as −0.21 (asymmetry 0.22) at Nd1 and +7.84 (asymmetry 0.08) at Nd2. That isn't given as a value, since the 4f electrons are frozen as a round shell, which leaves out their own gradient.", "By Löwdin's projections, Mn's d orbitals hold 5.53 electrons, and dxy + dx²−y² − (dxz + dyz)/2 − dz² is −0.10, with z along the axis of Vzz. These counts move charge from anions to cations, so they compare only between sites with like neighbours, and to about 0.03 electron. A positive imbalance makes Vzz more positive, but uneven p orbitals, which aren't counted, often outweigh it.", "At Sn1 and Sn2, a coarser mesh of k-points may change the gradient by up to a quarter, or by 0.04 × 10²¹ V/m² where it is small."]}, "run_times": {"this_property": ["Our DFT code, r²SCAN single point with electric field gradients, 2 runs (11 atoms, spin-polarised): 61 s (432 k-points) and 1.9 min (960 k-points) on 16 vCPUs (AMD EPYC).", "Our DFT code, r²SCAN single point (11 atoms, 432 k-points, spin-polarised): 74 s on 16 vCPUs (AMD EPYC).", "Together these used 66 vCPU-minutes."]}}